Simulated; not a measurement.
{"formula": "TiTa14Cr", "space_group": "Cmmm", "property": "magnetocrystalline anisotropy and orbital moments", "method": {"name": "r²SCAN with spin–orbit coupling, in the projected form, by second variation, summed by tetrahedra", "program": "dft", "known_error": "On 20 ferromagnetic metals in our tests, given their measured structures and orders, it had the measured easy direction for 16 and the anisotropy constant within a factor of two for 10, but another order can reverse its sign. r²SCAN has no unique form for spins that can tilt. On 60 random magnets with small cells, in the DFT code but with smearing, older PAW data and coarser k-meshes, the spin–orbit part in its multicollinear form, which we trust less, differed from the projected form's by a median of 21%, and had the other sign for 6. In the projected form, second variation came within 10% of self-consistent runs for 56 of the 58 of those that had both."}, "notes": ["With so heavy an element, second variation can be a third off a self-consistent result.", "The anisotropy is for 0 K, and includes the dipolar energy. We haven't tested the orbital moments against measurements.", "An element's sites are numbered as they come in the structure.", "The remaining notes are on the crystal's structure and ground state.", "r²SCAN puts the magnetic metals Cr, Fe and Co too low in energy beside many of their compounds, so one that has been made can seem unstable, most of all where that element is among its competing phases.", "r²SCAN can give a metal moments that are too large, or that the real one lacks, and can choose the wrong order."], "structure": {"cell": {"a": 6.592, "b": 9.28, "c": 9.263}, "sites": [["Ti", "2a", 0, 0, 0], ["Ta", "2c", 0.5, 0, 0.5], ["Ta", "2d", 0, 0, 0.5], ["Ta", "4e", 0.25, 0.25, 0], ["Ta", "4f", 0.25, 0.25, 0.5], ["Ta", "8n", 0, 0.2483, 0.2474], ["Ta", "8o", 0.2533, 0, 0.245], ["Cr", "2b", 0.5, 0, 0]], "relaxed_in": "r²SCAN", "starting_structure": "a guess, made by putting other elements into a known structure and scaling its cell"}, "values": {"anisotropy_constant_MJ_per_m3": 0.43, "anisotropy_energy_meV_per_magnetic_atom": 0.76, "easy_axis": "a", "hard_axis": "c", "direction_is_clear_of_the_k_point_error": true, "orbital_moments_μB": {"spins along a": {"Ti": -0.099, "Ta1": -0.006, "Ta2": -0.018, "Ta3": -0.026, "Ta4": -0.004, "Ta6": -0.016, "Cr": -0.14}, "spins along b": {"Ti": -0.09, "Ta1": -0.007, "Ta2": -0.024, "Ta3": -0.023, "Ta4": -0.003, "Ta6": -0.017, "Cr": -0.137}}}, "ground_state": {"method": "r²SCAN", "program": "dft", "energy_above_hull_meV_per_atom": 55, "magnetic_order": "ferrimagnetic"}, "notes_on_the_results": {"notes": ["Spin–orbit coupling is added to the collinear state by second variation. In r²SCAN the spin moments within atomic spheres are Ti −0.80, Ta2 −0.09, Ta3 −0.22, Ta6 −0.11, Cr 2.41 μB. The magnetic atoms are taken to be those of Cr.", "The easiest direction is a. Spins along b cost 0.76 meV per magnetic atom more, and along c, the hardest, 2.22. The barrier between the first two is K = 0.43 MJ/m³, to within about 0.07 from the k-points and how they are summed.", "In meV per magnetic atom, the energy along b less that along a is made of +0.53 from spin–orbit coupling in second variation with smearing, +0.25 from removing the smearing and −0.01 from the dipolar fields between the atoms (without a sample's shape). Half the change in each element's spin–orbit energy is Ti −0.03, Ta +0.44, Cr −0.09. That splits what two elements cause together equally between them, and would add up to the first part if second order were exact. Here the shares add up to +0.33, which is far from it, so they are at best a rough guide to which element causes the anisotropy.", "Orbital moments are means over a site's atoms, projected on orthogonalised (Löwdin) atomic orbitals, in second variation, and positive where parallel to the atom's spin.", "The dipolar part is summed over the spin density of the run without spin–orbit coupling. It leaves out each atom's field on itself, taking an atom to be all the points that lie nearest to it.", "In its projected form, r²SCAN sees the spin density only along the direction that is being tested, so a tilt of the spins away from that direction has no exchange field.", "The finest k-mesh has 3,888 points. The directions' energies are summed on it by tetrahedra, which have no smearing but converge more slowly with the k-mesh. The density, the spin and orbital moments and the elements' shares have a Gaussian smearing of 0.1 eV. The PAW data and the cutoff, of 528 eV, are the defaults of the DFT code."]}, "run_times": {"this_property": ["r²SCAN single point (16 atoms, 144 k-points, spin-polarised): 48 s on 8 vCPUs (Intel Xeon).", "NumPy and SciPy, dipolar sum over the spin density: 6 s on 8 vCPUs (Intel Xeon).", "r²SCAN single point with force-theorem magnetic anisotropy, continued from the converged state, 2 runs (16 atoms, 144 k-points, spin-polarised): 7.0 min (1,152-point k-mesh for the non-self-consistent bands) and 16 min (3,888-point k-mesh for the non-self-consistent bands) on 8 vCPUs (Intel Xeon).", "Together these used 3.2 vCPU-hours."]}}